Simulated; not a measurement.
{"what": "Modifying a surface, as before an etch: added Br, on bare RuAl(110)", "coverage": "16 Br atoms in the cell, which is 16.0 per nm², or 2 for each (1×1) cell of the unreconstructed face", "series": "The coverage changes, through 1, 4, 8, 12 and 16 in the cell.", "method": "Plane-wave PAW DFT in our DFT code, with a smooth cutoff centred on 570 eV, a Γ-centred 3×3 mesh, a dipole correction, and Gaussian smearing of 0.2 eV, extrapolated to zero. Slabs and gases were relaxed in r²SCAN+rVV10. RPBE and rev-vdW-DF2 are single points on the r²SCAN+rVV10 structures and lattice, and of those only rev-vdW-DF2 has dispersion. The cell keeps the untreated lattice, so a modified layer can be strained. Energies have no zero-point, thermal or spin–orbit terms, and none is a barrier. Each slab's energy had a search for lower electronic states, spin-polarised ones included. Each gas is the lowest of a few shapes, in each functional's own lowest spin, which needn't be the measured ground state.", "starting_surface": "Al₃₂Ru₃₂, over 100.2 Å². The slab was cut from the bulk crystal, with 4 atomic layers. The lowest 2 are held at the bulk's places. In r²SCAN+rVV10 this slab is slightly lower with weak magnetic moments, which may be an artefact of the functional.", "search": "Basin hopping with short anneals, on the learned potentials PET-MAD-XS and PET-MAD-S (1.6), which have no spin, tried 21,058 structures, with the added atoms on the surface, in its bonds and beneath it. From the lowest, 400 more were tried on another learned potential. In at least one round the lowest there didn't count, as part of its layer had come off or stood too high. The lowest structures at a neighbouring coverage (after a further search) and with other added elements were also tried here, first on a learned potential. The surface's own atoms could move, but none was added or lost. A structure didn't count if a molecule had come off, if two like added atoms had bonded, if one lay among the held atoms, or if it stood over 6 Å above the starting top. As that limit had refused lower structures here, a last search of 5,158 more, and then on the other potential, allowed 9 Å. DFT calculated 27 of them and relaxed 13, with PET-MAD-S choosing the optimiser's steps. The lowest in this cell needn't be the real surface's form, nor one that it can reach.", "known_errors": "This kind's check against measurements passed for structures, and missed for energies and levels. In r²SCAN+rVV10, 25 bond lengths of adatoms on metals, Si and Ge were off by a mean 1.3% (0.03 Å), and the commonest site was right in all 30 layers, though for I on Ni(100) the lowest structure was a rebuilt one, and not the measured overlayer. It overbound H, O, Cl and I on metals by a mean 12% of the bond to the free atom (0.41 eV in 14 cases, against a mark of 8%), and by 28% in the four with a halogen. On those 14, rev-vdW-DF2 erred by 12% and RPBE by 5%. They take the lowest calculated coverage, which can be below the measured one. In r²SCAN+rVV10, eight changes of a work function, ionisation energy or electron affinity were off by a mean 38% (0.51 eV, against a mark of 25%), and 11 of 12 measured signs were right. The largest error was 87% (2.6 eV), for O on diamond, where the search found a rebuilt layer that the real surface needn't have. Against nine measured enthalpies of reactions among main-group gases, the bare electronic energies were off by a mean 2% (0.16 eV) in r²SCAN+rVV10, 8% in RPBE, 5% in rev-vdW-DF2 and 2% in HSE06. Against four of tungsten's fluorides, which also lack spin–orbit coupling, r²SCAN+rVV10 overbound by a mean 7% (0.9 eV). Removal energies haven't been checked against measurements, and aren't etch rates. They can jump by several eV between coverages, with how well the hole heals. Of about 1,600 whose remaining atoms another calculation also reached, a fifth were over 10% lower with the rest in its lowest known form. RPBE's removal energies can be far below the others'. In one test each on Si, TiN and HfO₂, relaxing the slabs in RPBE at its own volume raised them by 1, 5 and 19% (up to 0.65 eV), which closed under a fifth of that difference. A second search, twice as hard and from another seed, ended over 0.05 eV a cell above or below the first in 3 of 78 plain overlayers, and in 33 of 76 rebuilt layers. Those 33 differed by a median 3% of the mean reaction energy (0.04 eV), and four by over 10%. On the same structures and one k-point, VASP differed from our DFT code by a mean 0.7% in both 173 reaction energies (0.01 eV) and 100 removal energies (0.03 eV). Lower structures can still have been missed. A rebuilt layer's shift of levels depends on the structure that its search ended in, which all the methods share. In 76 such layers a second search moved it by a mean 22% (0.24 eV) in r²SCAN+rVV10, and by up to 2 eV, with a change of sign. It moved 78 plain overlayers' shifts by a mean 4%, and seven of those by 0.05 to 0.5 eV.", "doubts": ["Some of these results are doubtful; see the notes after them."], "lowest_structure_in_r²SCAN+rVV10": "Back bonds broken in the cell: 33. Added atoms that lie beneath a neighbour: 5. Atoms other than H, N, O, S and halogens that lie over 1.2 Å from the starting places that they best match: 4 Al (up to 6.9 Å; 4 lifted by over 1.5 Å, and at most 6.4) and 4 Ru (up to 2.5 Å). With so many moved, another matching of the atoms could give far fewer broken and new bonds. New bonds among the surface's own atoms: 13 Ru–Ru.", "reaction_energies_eV (negative is downhill)": [{"reaction": "1/2 Br₂(g) → Br(surface)", "mean_from_the_starting_surface": {"r²SCAN+rVV10": -1.66, "RPBE": -1.14, "rev-vdW-DF2": -1.51}, "methods_on_its_sign": "they agree", "mean_from_12_to_16_in_the_cell": {"r²SCAN+rVV10": -1.22, "RPBE": -1.2, "rev-vdW-DF2": -1.23}}, {"reaction": "Br(g) → Br(surface)", "mean_from_the_starting_surface": {"r²SCAN+rVV10": -2.83, "RPBE": -2.25, "rev-vdW-DF2": -2.75}, "methods_on_its_sign": "they agree"}, {"reaction": "HBr(g) → Br(surface) + 1/2 H₂(g)", "mean_from_the_starting_surface": {"r²SCAN+rVV10": -1.14, "RPBE": -0.66, "rev-vdW-DF2": -1.06}, "methods_on_its_sign": "they agree"}], "taking_off_an_atom": {"about": "The energy to take one atom of the surface into the gas, alone or with ligands from within 5 Å. PET-MAD-S ranked up to 12 unlike atoms that have enough within that reach, mostly with only their own and the nearest others, and DFT relaxed what the easiest of those left behind. That had no further search, so each value is an upper bound on its reaction's energy in this cell. A lone atom was taken from a modified site. Bonds and moves are net changes, since a like atom can drop into the hole. Only these products were tried.", "from_this_surface": [{"leaves_as": "Ru(g)", "its_unpaired_electrons_in_r²SCAN+rVV10": 4, "energy_eV": {"r²SCAN+rVV10": 7.28, "RPBE": 6.48, "rev-vdW-DF2": 7.76}, "methods_on_the_sign": "they agree", "bonds_cut": {"Ru–Ru": 4, "Ru–Br": 2}, "net_bonds_gained_by_the_rest": {"Al–Br": 1}, "atoms_tried": 5, "largest_move_of_the_rest_Å": 1.45, "doubts": ["Some of these results are doubtful; see the notes after them."], "notes_on_the_results": {"doubts": ["It's magnetic in r²SCAN+rVV10 (6.4 μB over all atoms) but hardly or not at all in RPBE, so that may be r²SCAN's known excess of magnetism."]}}, {"leaves_as": "RuBr₄(g)", "its_unpaired_electrons_in_r²SCAN+rVV10": 4, "energy_eV": {"r²SCAN+rVV10": 7.03, "RPBE": 5.16, "rev-vdW-DF2": 6.9}, "methods_on_the_sign": "they agree", "bonds_cut": {"Ru–Ru": 4, "Al–Br": 4, "Ru–Br": 3}, "net_bonds_gained_by_the_rest": {"Al–Ru": 2, "Ru–Br": 1, "Al–Al": 1, "Al–Br": -1}, "its_ligands": "It had 1 of its 4 ligands, and took 3 from other atoms.", "atoms_tried": 8, "largest_move_of_the_rest_Å": 3.59, "doubts": ["Some of these results are doubtful; see the notes after them."], "with_the_rest_in_its_lowest_known_form": {"about": "Another calculation reached a lower structure of the remaining atoms, by taking RuBr₄ off the surface with added Br (16 in the cell), in another structure of that surface. Getting there from this one may take several hops, which weren't calculated, or only another order of the spins.", "energy_eV": {"r²SCAN+rVV10": 5.96, "RPBE": 5.29, "rev-vdW-DF2": 6.08}, "doubts": ["Some of these results are doubtful; see the notes after them."], "notes_on_the_results": {"doubts": ["It's magnetic in r²SCAN+rVV10 (6.4 μB over all atoms) but hardly or not at all in RPBE, so that may be r²SCAN's known excess of magnetism."]}}, "notes_on_the_results": {"doubts": ["It's magnetic in r²SCAN+rVV10 (6.7 μB over all atoms) but hardly or not at all in RPBE, so that may be r²SCAN's known excess of magnetism."]}}, {"leaves_as": "AlBr₃(g)", "its_unpaired_electrons_in_r²SCAN+rVV10": 0, "energy_eV": {"r²SCAN+rVV10": 1.24, "RPBE": -0.04, "rev-vdW-DF2": 1.12}, "methods_on_the_sign": "they disagree, though the two with dispersion agree", "bonds_cut": {"Al–Br": 1}, "its_ligands": "It had 3 of its 3 ligands already.", "atoms_tried": 3, "largest_move_of_the_rest_Å": 1.8, "doubts": ["Some of these results are doubtful; see the notes after them."], "notes_on_the_results": {"doubts": ["It's magnetic in r²SCAN+rVV10 (5.0 μB over all atoms) but hardly or not at all in RPBE, so that may be r²SCAN's known excess of magnetism."]}}], "from_the_starting_surface": [{"leaves_as": "Ru(g)", "its_unpaired_electrons_in_r²SCAN+rVV10": 4, "energy_eV": {"r²SCAN+rVV10": 7.37, "RPBE": 6.73, "rev-vdW-DF2": 7.73}, "methods_on_the_sign": "they agree", "bonds_cut": {"Al–Ru": 6}, "atoms_tried": 1, "largest_move_of_the_rest_Å": 0.07, "doubts": ["Some of these results are doubtful; see the notes after them."], "notes_on_the_results": {"doubts": ["It's magnetic in r²SCAN+rVV10 (4.3 μB over all atoms) but hardly or not at all in RPBE, so that may be r²SCAN's known excess of magnetism."]}}]}, "the_modified_layer": {"about": "All in r²SCAN+rVV10, as means over each group. For the surface's own atoms, two numbers are the values before and after the modification. Bonds are judged by distance. A back bond joins two of the starting surface's atoms, other than H and terminal groups, and counts as broken once it's 25% longer or another atom has gone into it. ICOHP (more negative for a stronger covalent bond, and not a bond energy) and the bond order ICOBI come from our DFT code's own, still provisional projection, and compare only between bonds of the same elements. Bader's charges are left out where their basins are in doubt. Löwdin's depend on the projection, and show only trends.", "added_atoms": [{"atoms": "5 Br, bonded to 1 Al", "height_over_those_Å": 1.15, "Bader_charge_e": -0.78, "Löwdin_charge_e": -0.22, "Br–Al": {"length_Å": 2.239, "ICOHP_eV": -6.79, "ICOBI": 0.98}}, {"atoms": "4 Br, bonded to 1 Al and 1 Ru", "height_over_those_Å": 1.47, "Bader_charge_e": -0.66, "Löwdin_charge_e": -0.14, "Br–Al": {"length_Å": 2.441, "range_Å": [2.38, 2.48], "ICOHP_eV": -4.66, "ICOBI": 0.61}, "Br–Ru": {"length_Å": 2.619, "range_Å": [2.57, 2.66], "ICOHP_eV": -1.82, "ICOBI": 0.31}}, {"atoms": "4 Br, bonded to 2 Al, with at least one of those over 0.6 Å above it", "height_over_those_Å": -0.34, "Bader_charge_e": -0.81, "Löwdin_charge_e": -0.08, "Br–Al": {"length_Å": 2.463, "range_Å": [2.36, 2.61], "ICOHP_eV": -4.31, "ICOBI": 0.58}}, {"atoms": "2 Br, bonded to 3 Ru", "height_over_those_Å": 2.1, "Bader_charge_e": -0.37, "Löwdin_charge_e": -0.18, "Br–Ru": {"length_Å": 2.658, "range_Å": [2.54, 2.86], "ICOHP_eV": -1.63, "ICOBI": 0.27}}, {"atoms": "1 Br, bonded to 1 Al, with at least one of those over 0.6 Å above it", "height_over_those_Å": -2.03, "Bader_charge_e": -0.8, "Löwdin_charge_e": -0.28, "Br–Al": {"length_Å": 2.304, "ICOHP_eV": -6.04, "ICOBI": 0.82}}], "lowest_and_highest_added_atom_over_the_starting_top_Å": [1.3, 8.4], "mean_distance_to_the_nearest_like_added_atom_Å": {"Br": 3.62}, "the_surface's_atoms": [{"atoms": "3 Al, bonded to 1 Br of the added atoms", "rise_Å": -0.05, "Bader_charge_e": [1.72, 1.88], "change_of_Löwdin_charge_e": 0.1, "back_bonds_an_atom": {"before": 6.0, "kept": 4.0, "broken": 2.0}, "kept_back_bonds": {"to": "Ru", "length_Å": [2.572, 2.549], "ICOHP_eV": [-1.8, -1.86], "ICOBI": [0.322, 0.351]}}, {"atoms": "1 lifted Al, bonded to 3 Br of the added atoms", "rise_Å": 1.96, "Bader_charge_e": [1.72, 2.03], "change_of_Löwdin_charge_e": 0.35, "back_bonds_an_atom": {"before": 6.0, "kept": 3.0, "broken": 3.0}, "kept_back_bonds": {"to": "Ru", "length_Å": [2.578, 2.62], "ICOHP_eV": [-2.08, -1.91], "ICOBI": [0.394, 0.328]}}, {"atoms": "3 lifted Al, bonded to 4 Br of the added atoms", "rise_Å": 5.67, "Bader_charge_e": [1.72, 2.37], "change_of_Löwdin_charge_e": 0.76, "back_bonds_an_atom": {"before": 6.0, "kept": 0.0, "broken": 6.0}}, {"atoms": "3 Ru, bonded to 1 Br of the added atoms", "rise_Å": 0.0, "Bader_charge_e": [-1.83, -0.77], "change_of_Löwdin_charge_e": 0.11, "size_of_the_Hirshfeld_moment_μB": [0.3, 0.13], "back_bonds_an_atom": {"before": 6.0, "kept": 3.3, "broken": 2.7, "new": {"Ru": 3.3}}, "kept_back_bonds": {"to": "Al", "length_Å": [2.577, 2.625], "ICOHP_eV": [-1.88, -1.75], "ICOBI": [0.354, 0.329]}}, {"atoms": "2 Ru, bonded to 2 Br of the added atoms", "rise_Å": 0.1, "Bader_charge_e": [-1.83, 0.12], "change_of_Löwdin_charge_e": 0.16, "size_of_the_Hirshfeld_moment_μB": [0.3, 0.06], "back_bonds_an_atom": {"before": 6.0, "kept": 1.0, "broken": 5.0, "new": {"Ru": 4.0}}, "kept_back_bonds": {"to": "Al", "length_Å": [2.576, 2.937], "ICOHP_eV": [-1.68, -1.23], "ICOBI": [0.315, 0.248]}}, {"atoms": "1 Ru, bonded to 3 Br of the added atoms", "rise_Å": 0.13, "Bader_charge_e": [-1.83, 0.21], "change_of_Löwdin_charge_e": 0.23, "size_of_the_Hirshfeld_moment_μB": [0.3, 1.08], "back_bonds_an_atom": {"before": 6.0, "kept": 1.0, "broken": 5.0, "new": {"Ru": 4.0}}, "kept_back_bonds": {"to": "Al", "length_Å": [2.576, 2.943], "ICOHP_eV": [-1.68, -1.19], "ICOBI": [0.315, 0.234]}}], "broken_back_bonds_in_the_cell": 33, "the_cell's_net_and_summed_absolute_moments_μB": {"before": [0.01, 6.2], "after": [1.41, 5.0], "note": "3.0 of that last sum lies on the held atoms at the slab's back, and not in the modified layer."}}, "levels_eV": {"work_function_before_and_after": {"r²SCAN+rVV10": [4.83, 5.95], "RPBE": [4.58, 5.69], "rev-vdW-DF2": [4.93, 5.92]}, "its_change": {"r²SCAN+rVV10": 1.11, "RPBE": 1.11, "rev-vdW-DF2": 1.0}}, "other_structures": {"others_that_r²SCAN+rVV10_relaxed_to_within_0.01_to_0.2_eV_a_cell": 1, "some_with_other_sites_or_bonds (which needn't be the next lowest)": [{"r²SCAN+rVV10_energy_above_this_one_eV_a_cell": 0.02, "added_atoms": "4 Br bonded to 1 Al and 1 Ru; 4 Br bonded to 2 Al, with at least one of those over 0.6 Å above it; 3 Br bonded to 1 Al; 2 Br bonded to 1 Al, with at least one of those over 0.6 Å above it; 1 Br bonded to 2 Al; 1 Br bonded to 2 Ru; 1 Br bonded to 3 Ru. Broken bonds of the surface's own: 33. New ones: 13."}, {"r²SCAN+rVV10_energy_above_this_one_eV_a_cell": 2.65, "added_atoms": "6 Br bonded to 1 Al; 2 Br bonded to 1 Al and 1 Ru, with at least one of those over 0.6 Å above it; 2 Br bonded to 1 Al and 2 Ru; 2 Br bonded to 2 Al and 2 Ru; 2 Br bonded to 2 Ru; 1 Br bonded to 1 Al and 1 Ru; 1 Br bonded to 5 Ru. Broken bonds of the surface's own: 12."}]}, "structure": {"about": "Relaxed in r²SCAN+rVV10, in Cartesian Å, and without its 32 deepest atoms.", "cell": [[11.907, 0.0, 0.0], [-5.954, 8.42, 0.0], [0.0, 0.0, 26.0]], "added": ["Br 8.44 4.27 16.69", "Br -1.49 8.15 15.31", "Br 6.50 7.21 14.96", "Br 3.80 4.38 14.84", "Br 9.40 1.34 14.25", "Br -1.16 4.66 13.64", "Br 7.08 3.97 13.07", "Br 0.30 7.57 11.94", "Br -3.20 7.44 11.88", "Br 4.61 6.46 11.77", "Br 4.40 2.30 11.05", "Br 0.30 1.37 10.45", "Br 8.65 1.38 10.44", "Br -1.53 4.54 9.81", "Br 2.01 4.48 9.69", "Br 6.83 4.45 9.59"], "others": ["Al 8.79 3.47 14.65", "Al 5.34 5.65 13.80", "Al -1.46 7.00 13.41", "Al 4.49 0.05 10.25", "Ru -1.50 2.27 8.42", "Ru 4.46 2.20 8.42", "Ru 1.60 2.26 8.40", "Ru 7.33 2.23 8.39", "Al 1.50 6.41 8.24", "Ru 0.04 0.15 8.24", "Ru 8.89 0.13 8.24", "Al -1.49 6.39 8.24", "Ru 5.97 0.11 8.23", "Ru 2.96 0.12 8.23", "Al -4.48 6.43 8.22", "Al 4.47 6.57 8.18", "Ru 0.01 2.12 6.30", "Ru 8.92 2.12 6.30", "Ru 3.01 2.12 6.27", "Ru 5.92 2.12 6.27", "Ru 0.00 6.28 6.23", "Ru -2.98 6.28 6.23", "Ru 2.98 6.31 6.22", "Al 1.49 4.20 6.21", "Ru 5.95 6.31 6.20", "Al 7.44 4.20 6.20", "Al -1.49 4.20 6.20", "Al 4.46 4.23 6.18", "Al -1.49 8.40 6.17", "Al 10.42 0.02 6.17", "Al 1.49 8.40 6.15", "Al -4.47 8.41 6.14"]}, "notes_on_the_results": {"doubts": ["It's magnetic in r²SCAN+rVV10 (5.0 μB over all atoms) but hardly or not at all in RPBE, so that may be r²SCAN's known excess of magnetism.", "Of the starting surface: It's magnetic in r²SCAN+rVV10 (6.2 μB over all atoms) but hardly or not at all in RPBE, so that may be r²SCAN's known excess of magnetism."]}, "run_times": ["r²SCAN+rVV10 relaxation of the starting surface in our DFT code, with other functionals' single points (64 atoms): 1,956 s on 16 vCPUs (AMD EPYC).", "r²SCAN+rVV10 relaxations of a gas in our DFT code, with other functionals' single points, 7 runs (1 to 5 atoms): 29 to 1,351 s each on 8 vCPUs (AMD EPYC).", "relaxations with the treatment undone, on the learned potential PET-MAD-S (1.6): 16 s on 32 vCPUs (AMD EPYC 9755).", "r²SCAN+rVV10 relaxations of the surfaces that products leave behind, in our DFT code, with other functionals' single points, 2 runs (63 to 76 atoms): 566 to 5,136 s each on 32 vCPUs (AMD EPYC, Intel Xeon 6975P-C).", "basin hopping on the learned potentials PET-MAD-XS and PET-MAD-S (1.6), 4 runs (80 atoms): 1,568 to 2,193 s each on 16 vCPUs (AMD EPYC, Intel Xeon).", "random changes to structures, with no calculation, 4 runs: 5 to 6 s each on 4 vCPUs (AMD EPYC).", "relaxations with a learned potential, and not DFT, 6 runs (80 atoms): 1 to 35 s each on one shared H100.", "r²SCAN+rVV10 relaxations of a coverage's candidates in our DFT code, with other functionals' single points, 3 runs (80 atoms): 1,327 to 10,380 s each on 32 vCPUs (AMD EPYC 9755, Intel Xeon)."]}